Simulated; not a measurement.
{"formula": "ThAs", "space_group": "Fm-3m", "property": "surface energy and work function", "of": {"face": "(1 1 1)", "terminations": ["As, with Th at 1.73 Å beneath it as cut", "Th, with As at 1.73 Å beneath it as cut"]}, "method": {"name": "r²SCAN+rVV10 on a slab", "program": "dft", "known_error": "In our r²SCAN tests, work functions were 0.2 eV too low on average and up to 0.7 (37 faces of 16 crystals), and five elements' mean surface energies within 21% of measurement; compounds' are untested."}, "notes": ["The surface stress is rough: in our test on one face of a metal, it went from 0.8 to 1.9 N/m with the mesh and the thickness.", "The cut breaks 19.3 Th–As (3.00 Å) bonds per nm², for the two new faces together.", "The slab's two sides differ, so its energy and stress are their means, and any pair of numbers is in the order of the terminations.", "The slab is bare and stoichiometric. A learned potential (PET-OMat) chose its cut and starting positions, from which r²SCAN+rVV10 relaxed it, with its middle held. A reconstruction may have been missed, and no other thickness was tried.", "The values leave out spin–orbit coupling."], "structure": {"cell": {"a": 5.992}, "sites": [["Th", "4a", 0, 0, 0], ["As", "4b", 0.5, 0.5, 0.5]], "relaxed_in": "r²SCAN+rVV10", "starting_structure": "a measured one from the Crystallography Open Database", "slab": {"atoms": 8, "thickness_A": 13.8, "surface_cell": {"a": 4.24, "b": 4.24, "gamma": 120.0}}}, "values": {"mean_surface_energy_J_per_m2": 2.2, "work_function_eV": [6.06, 3.54], "mean_tensile_surface_stress_averaged_over_directions_N_per_m": 0.1, "outer_atoms_move_out_from_slab_middle_A": [{"As": -0.07}, {"Th": -0.15}]}, "ground_state": {"method": "r²SCAN+rVV10", "program": "dft", "energy_above_hull_meV_per_atom": 0, "magnetic_order": "none"}, "notes_on_the_results": {"notes": ["Another cut of this face gives 2.07 J/m².", "Another cut of this face gives 1.92 J/m²."]}, "run_times": {"this_property": ["The learned potential PET-OMat, first guess at the structure, which DFT may not use (2 atoms): 7 s on 4 vCPUs (Intel Xeon).", "The learned potential PET-OMat, screening and relaxations of candidate slabs, 3 runs (at most 112 atoms): from 20 s (1 face) to 29 s (7 faces) on 16 vCPUs (AMD EPYC), summing to 69 s.", "r²SCAN+rVV10 relaxation in a fixed cell, 6 runs (cell with vacuum): from 10 s (8 atoms, 81 k-points, 4 steps) to 64 s (28 atoms, 35 k-points, 5 steps) on 16 vCPUs (AMD EPYC), summing to 2.6 min.", "r²SCAN+rVV10 single point, 7 runs: from 20 s (2 atoms, 3,211 k-points) to 83 s (4 atoms, 1,976 k-points) on 4 vCPUs (AMD EPYC), summing to 4.9 min.", "r²SCAN+rVV10 single point, 4 runs (cell with vacuum): from 20 s (14 atoms, 130 k-points) to 49 s (28 atoms, 70 k-points) on 16 vCPUs (AMD EPYC), summing to 2.4 min.", "Together these used 2.0 vCPU-hours.", "These runs were for 6 cuts of its faces together."]}}